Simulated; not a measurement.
{"formula": "LaScAu2", "space_group": "P4/mmm", "property": "Mössbauer parameters", "of": {"nucleus": "197Au"}, "method": {"name": "r²SCAN", "program": "dft", "known_error": "Those of linear gold(I) were 11 to 38% too small, and those of square-planar gold(III) up to 1.9 mm/s off, most of all where the measured one is near zero."}, "notes": ["Spin–orbit coupling is left out, which can move the gradients at and beside Au. In our tests it moved some heavy elements' by next to nothing, and Bi's in Bi₂Se₃ by over half.", "The line was fitted to shifts from −1.47 to +2.45 mm/s, so one outside that range may be further off."], "values": {"sites": {"Au": {"isomer_shift_mm_per_s": null, "quadrupole_splitting_mm_per_s": -2.0, "Vzz_1e21_V_per_m2": -18.8, "asymmetry": 0, "Vzz_axis": "along c (towards a neighbouring Au)"}}}, "structure": {"cell": {"a": 3.462, "c": 7.523}, "sites": [["La", "1a", 0, 0, 0], ["Sc", "1b", 0, 0, 0.5], ["Au", "2h", 0.5, 0.5, 0.2966]], "relaxed_in": "r²SCAN", "starting_structure": "a calculated one from the Alexandria database"}, "ground_state": {"method": "r²SCAN", "program": "dft", "energy_above_hull_meV_per_atom": 42, "magnetic_order": "none"}, "notes_on_the_results": {"notes": ["The parameters are for atoms at rest. Velocities are for the γ ray of 77.3 keV. The splitting has the sign of eQVzz, for the ground level's tabulated quadrupole moment Q of +547 mb (Stone, IAEA, INDC(NDS)-0833, 2021).", "At Au the isomer shift comes out as +5.86 mm/s.", "By Löwdin's projections in the DFT code, Au's d orbitals hold 9.59 electrons, and dxy + dx²−y² − (dxz + dyz)/2 − dz² is +0.03, with z along the axis of Vzz. These counts move charge from anions to cations, so they compare only between sites with like neighbours, and to about 0.03 electron. A positive imbalance makes Vzz more positive, but uneven p orbitals, which aren't counted, often outweigh it.", "The isomer shift is against a source in Pt, from the density at the nucleus by a straight line that is fitted to the measured shifts of 12 sites. It misses those by nearly a fifth of their range, so the shift isn't given as a value."]}, "run_times": {"this_property": ["r²SCAN single point with electric field gradients (4 atoms, 11,264 k-points): 2.1 min on 4 vCPUs (Intel Xeon).", "r²SCAN single point with electric field gradients on a coarser k-mesh as a check (4 atoms, 4,536 k-points): 55 s on 4 vCPUs (Intel Xeon).", "r²SCAN single point (4 atoms, 2,352 k-points): 28 s on 4 vCPUs (AMD EPYC).", "Together these used 14 vCPU-minutes."]}}